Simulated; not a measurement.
{"formula": "ZnSiN2", "space_group": "Pna2_1", "property": "relaxed structure and ground state", "method": {"name": "r²SCAN", "program": "dft", "in_general": "The crystal is relaxed with density functional theory in a plane-wave PAW code, using r²SCAN, a meta-GGA functional, with spin. DFT starts from a learned potential's guess (PET-MAD or PET-OMat) where that lies near the starting structure, and from the starting structure too where the guess goes far. A few collinear magnetic orders are tried wherever a moment survives, and the relaxation keeps the starting symmetry unless such an order lowers it. All this is at 0 K, for perfectly ordered crystals, without zero-point energy, spin–orbit coupling, a Hubbard U or long-range dispersion forces."}, "values": {"volume_Å3_per_atom": 10.28, "density_g_per_cm3": 4.91, "formation_energy_eV_per_atom": -0.967, "cohesive_energy_eV_per_atom": 4.9, "band_gap_eV": 3.87, "least_direct_gap_eV": 4.15, "magnetic_order": "none"}, "structure": {"cell": {"a": 5.235, "b": 6.254, "c": 5.022}, "sites": [["Zn", "4a", 0.0836, 0.1245, 0], ["Si", "4a", 0.0727, 0.6251, 0.001], ["N", "4a", 0.0555, 0.5988, 0.3469], ["N", "4a", 0.1077, 0.1519, 0.4055]], "relaxed_in": "r²SCAN", "starting_structure": "a calculated one from the Materials Project", "before_relaxation": {"space_group": "Pna2_1", "cell": {"a": 5.239, "b": 6.252, "c": 5.025}, "sites": [["Zn", "4a", 0.0835, 0.1244, 0], ["Si", "4a", 0.0727, 0.6251, 0.0006], ["N", "4a", 0.0557, 0.5985, 0.3462], ["N", "4a", 0.108, 0.1522, 0.4054]]}}, "notes_on_the_results": {"notes": ["Relaxed ZnSiN₂: space group Pna2_1, 16 atoms in the primitive cell, 10.28 Å³ per atom, 4.91 g/cm³", "Neighbours: Zn has 4 N (1 at 2.03 and 3 at 2.05 Å) [ZnN₄ tetrahedron, angles 105 to 117°]. Si has 4 N (1 at 1.74 and 3 at 1.75 Å) [SiN₄ tetrahedron]. N1 has 2 Si at 1.74 and 1.75 Å (123° apart) and 2 Zn at 2.03 and 2.05 Å. N2 has 2 Si at 1.75 Å (121° apart) and 2 Zn at 2.05 Å. The shortest Zn–Si distance is 3.00 Å, Si–Si 3.05 Å and Zn–Zn 3.05 Å.", "Formation energy: −0.967 eV per atom, from hcp Zn (space group P6_3/mmc), Si (space group Fd-3m) and N₂ molecules.", "Magnetism: no moments survive from a start with parallel spins.", "Band gap (r²SCAN): 3.87 eV, indirect, from the zone-boundary point k = (0, 0.5, 0.5) to Γ. The least direct gap is 4.15 eV, at Γ. Here k is in the reciprocal axes of the conventional cell."]}, "run_times": {"this_calculation": ["r²SCAN single point, 2 runs (16 atoms): 12 s (72 k-points, spin-polarised) and 28 s (240 k-points) on 4 vCPUs.", "r²SCAN relaxation (16 atoms, 72 k-points, 4 steps): 12 s on 4 vCPUs (Intel Xeon 6975P-C).", "r²SCAN single point with band energies (16 atoms, 72 k-points, bands at 93 k-points): 5 s on 16 vCPUs (AMD EPYC).", "r²SCAN single point with band energies, 3 runs (16 atoms, 72 k-points): from 6 s (bands at 17 k-points) to 11 s (bands at 10 k-points) on 4 vCPUs (AMD EPYC), summing to 24 s.", "Together these used 6.4 vCPU-minutes."]}}